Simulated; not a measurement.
{"what": "Decomposition of IrO2 in the gas", "formula": "IrO2", "about": "The first step by which one uncharged molecule falls into two, in the gas, which competes with atomic layer deposition. Routes of several steps, chains of radicals, reactions between molecules and those on surfaces weren't searched, and any of them can be far faster. The molecule is a precursor, a co-reactant or a possible by-product of a cycle that deposits a conductor, and may never have been made. Formulas show which atoms are joined, and no multiple bonds.", "method": {"program": "The DFT code, in Gaussian basis sets, with all electrons and scalar relativity (X2C), but for the values that are marked as in plane waves.", "search": "The learned potential OrbMol-v2 searched each species' shapes, conformers and spins. It also ranked the breaking of every bond outside a ring, and the usual eliminations, in which an atom or group moves through a ring of up to six to another that then leaves. It sought the saddles of up to six with low products. DFT followed the loss of each ligand from a metal, and what the potential found likeliest of the rest. Retro-ene steps, those that break two bonds of a ring, and most within one alkyl group weren't searched.", "structures": "The lowest few forms of each low spin, and the saddles, were relaxed in PBE0-D3(BJ), which also gave the harmonic vibrations. That used x2c-TZVPPall on C and H, and the energies' basis on other atoms.", "energies": "Single points on those structures, each with a search for lower electronic states, in x2c-TZVPPall (quadruple zeta from K on) with added diffuse functions, and with no counterpoise correction. Open shells are unrestricted, and so is a singlet where that lowers it. Each species has the spin that is lowest in ωB97M-V, which is the main method, and a saddle has the molecule's. ωB97M(2) is a double hybrid, which can fail badly for a partly filled d shell.", "CCSD(T)": "On restricted Hartree–Fock orbitals, in x2c-TZVPPall, plus MP2's change on going to x2c-QZVPPall with added diffuse functions. Hf to Hg instead have cc-pwCVTZ-PP and cc-pwCVQZ-PP, with core potentials. The valence is correlated, with any shells just under it. It isn't extrapolated to a complete basis.", "plane_waves": "Four functionals that are used on metals' surfaces are shown for comparison, and enter no rate. They are PAW single points on the same structures and spins, with 10 Å or more between periodic images, and cutoffs centred on 510 or 570 eV. RPBE has no dispersion, and optB88-vdW is close kin to rev-vdW-DF2, so their agreement shows little.", "thermal_terms": "An ideal gas of rigid rotors with unscaled harmonic vibrations, in one conformer. The entropy of modes under about 100 cm⁻¹ is damped by Grimme's formula. All the methods share these terms, and the spin–orbit shift.", "charges_and_bond_orders": "Intrinsic charges come from the DFT code's own form of intrinsic atomic orbitals, and bond orders are Wiberg–Mayer indices in similar orbitals.", "rates": "A channel with a saddle has transition-state theory's rate, with no tunnelling. One without is a rough ceiling, as no path was calculated: the equilibrium constant, times the rate at which its products would rejoin at every collision of hard spheres 5 Å across. That ceiling and kT/h cap every channel. A barrier to rejoining, a change of spin or the need to line up can make the real rate lower by powers of ten. Each is then slowed to 100 Pa of N2 by Lindemann and Hinshelwood's formula, with strong collisions and harmonic states. They're forward rates alone, and an error of 10 kJ/mol changes one 8-fold at 300 °C. The shared entropies' error can be tenfold too, and isn't in the spread."}, "check_against_measurements": "A check on 9 measured activation energies (of β-hydride elimination from alkyls of B, Al and Ga, and of the decay of SiH4, Si2H6 and GeH4) missed its marks, as only 5 gave a saddle in PBE0. With ωB97M-V added for such saddles, 9 of the same cases give one, and ωB97M-V is off by a mean of 10 kJ/mol (6.3%), and most on Si2H6, whose saddle lies under its products. Its changes between like molecules are 83% off, and too few are clear for a verdict. On 30 measured transition metals' bond enthalpies (nearly all to F, Cl or methyl, and none of them to Zr or Hf), ωB97M-V is off by a mean of 18 kJ/mol (4.8%), and passes the marks that were set beforehand. Those had too few cases like this molecule's fastest channel to check it. Against 5 measured rates of silanes' and aluminium alkyls' eliminations at high pressure, the rates were off by a mean factor of 18.1 in ωB97M-V, 19.8 in PBE0-D3(BJ) and 86.0 in r²SCAN-D4. As free-energy barriers, in ωB97M-V, 8 differences between them of over 0.2 eV (0.68 on average) were 29% off, and 100% had the right sign. So ωB97M-V missed our pass mark (tenfold, with differences under 50% off and 85% right in sign). No transition metal's rate was checked, nor the slowing at low pressure.", "searched": {"starts_of_the_molecule": 22, "channels_ranked_by_the_learned_potential": 2, "saddles_sought": 1, "saddles_that_it_found": 1}, "doubts": ["IrO has a degenerate ground state, whose spin–orbit lowering (about 44 kJ/mol to first order) is treated only roughly, and may be off by half or more. Every method shares that error.", "Ir has a degenerate ground state, whose spin–orbit lowering (about 64 kJ/mol to first order) is treated only roughly, and may be off by half or more. Every method shares that error.", "Some of these results are doubtful; see the notes after them."], "channels": [{"reaction": "IrO2 → Ir + O2", "how": "O and O join and leave the same Ir", "products_less_the_molecule": {"enthalpy_at_298_K_kJ_per_mol": {"ωB97M-V": 418.7, "PBE0-D3(BJ)": 428.7, "r²SCAN-D4": 483.9, "ωB97M(2)": 516.1, "CCSD(T)": 481.8}, "agreement": "They agree on its sign, and span 97 kJ/mol, or 23% of ωB97M-V's.", "the_same_in_plane_waves": {"rev-vdW-DF2": 539.4, "r²SCAN+rVV10": 478.6, "optB88-vdW": 532.3, "RPBE": 483.5}, "spin–orbit_shift_within_those_kJ_per_mol (only degenerate radicals' and atoms' first-order lowering)": -64.1, "PBE0-D3(BJ)_entropy_at_298_K_and_1_bar_J_per_mol_K": 120}, "saddle": {"notes": "It's the lowest of 16 tries with the learned potential, refined in PBE0-D3(BJ). It was followed downhill to both sides in PBE0-D3(BJ).", "over_the_molecule": {"enthalpy_at_298_K_kJ_per_mol": {"ωB97M-V": 437.0, "PBE0-D3(BJ)": 438.5, "r²SCAN-D4": 437.3, "ωB97M(2)": 491.4, "CCSD(T)": 452.3}, "agreement": "They agree on its sign, and span 54 kJ/mol, or 12% of ωB97M-V's.", "the_same_in_plane_waves": {"rev-vdW-DF2": 447.2, "r²SCAN+rVV10": 431.7, "optB88-vdW": 442.7, "RPBE": 438.6}, "spin–orbit_shift_within_those_kJ_per_mol (self-consistent two-component PBE0's)": -19.1, "PBE0-D3(BJ)_entropy_at_298_K_and_1_bar_J_per_mol_K": 6}, "in_PBE0-D3(BJ)": {"imaginary_wavenumber_cm⁻¹": 773, "breaking": [{"bond": "Ir–O", "length_Å": 1.753, "PBE0_order": 1.46}, {"bond": "Ir–O", "length_Å": 1.946, "PBE0_order": 0.9}], "forming": [{"bond": "O–O", "length_Å": 1.76, "PBE0_order": 0.54}], "atoms_Å": "Ir 0.000 0.000 0.000; O -0.525 0.427 1.618; O -1.812 -0.283 0.650"}}, "forward_rate_at_300_°C": {"log10_per_s_in_100_Pa_of_N2": {"ωB97M-V": -30.4, "PBE0-D3(BJ)": -30.5, "r²SCAN-D4": -34.2, "ωB97M(2)": -37.1, "CCSD(T)": -34.0}, "in_ωB97M-V": {"at_high_pressure": {"log10_per_s": -26.4, "Arrhenius_energy_kJ_per_mol": 442, "log10_of_the_prefactor_per_s": 14.0}, "log10_of_the_share_of_10_Pa_of_this_reactant_that_this_step_alone_would_split_at_equilibrium": -13.9}}}, {"reaction": "IrO2 → IrO + O", "how": "a ligand leaves the metal", "products_less_the_molecule": {"enthalpy_at_298_K_kJ_per_mol": {"ωB97M-V": 523.1, "PBE0-D3(BJ)": 526.8, "r²SCAN-D4": 549.2, "ωB97M(2)": 581.2, "CCSD(T)": 552.4}, "agreement": "They agree on its sign, and span 58 kJ/mol, or 11% of ωB97M-V's.", "the_same_in_plane_waves": {"rev-vdW-DF2": 615.8, "r²SCAN+rVV10": 547.0, "optB88-vdW": 601.7, "RPBE": 565.8}, "spin–orbit_shift_within_those_kJ_per_mol (self-consistent two-component PBE0's)": -23.2, "PBE0-D3(BJ)_entropy_at_298_K_and_1_bar_J_per_mol_K": 125}, "ceiling_on_the_forward_rate_at_300_°C": {"log10_per_s_in_100_Pa_of_N2": {"ωB97M-V": -37.7, "PBE0-D3(BJ)": -38.0, "r²SCAN-D4": -40.0, "ωB97M(2)": -42.9, "CCSD(T)": -40.3}, "in_ωB97M-V": {"at_high_pressure": {"log10_per_s": -31.0, "Arrhenius_energy_kJ_per_mol": 524, "log10_of_the_prefactor_per_s": 16.8}, "log10_of_the_share_of_10_Pa_of_this_reactant_that_this_step_alone_would_split_at_equilibrium": -18.5}}}], "these_channels_together": {"conditions": "10 Pa of the vapour in 100 Pa of N2. In ωB97M-V at 300 °C the fastest is IrO2 → Ir + O2, which has the rate of its saddle. It's for single molecules, with no oligomer counted.", "fastest_of_them_at_300_°C": "the same in every method", "log10_of_the_forward_rate_per_s": {"100 °C": {"ωB97M-V": -51.7, "PBE0-D3(BJ)": -51.9, "r²SCAN-D4": -57.6, "ωB97M(2)": -62.1, "CCSD(T)": -57.3}, "200 °C": {"ωB97M-V": -38.8, "PBE0-D3(BJ)": -38.9, "r²SCAN-D4": -43.4, "ωB97M(2)": -46.9, "CCSD(T)": -43.2}, "300 °C": {"ωB97M-V": -30.4, "PBE0-D3(BJ)": -30.5, "r²SCAN-D4": -34.2, "ωB97M(2)": -37.1, "CCSD(T)": -34.0}, "400 °C": {"ωB97M-V": -24.5, "PBE0-D3(BJ)": -24.6, "r²SCAN-D4": -27.8, "ωB97M(2)": -30.2, "CCSD(T)": -27.6}}, "spread_across_methods_in_powers_of_ten": {"100 °C": 10.3, "200 °C": 8.1, "300 °C": 6.7, "400 °C": 5.7}, "°C_at_which_the_forward_rate_reaches_0.01_per_s": {"ωB97M-V": "over 800", "PBE0-D3(BJ)": "over 800", "r²SCAN-D4": "over 800", "ωB97M(2)": "over 800", "CCSD(T)": "over 800"}, "°C_at_which_IrO2 → Ir + O2_alone_would_split_1%_of_10_Pa_of_its_reactant_at_equilibrium": {"ωB97M-V": "over 800", "PBE0-D3(BJ)": "over 800", "r²SCAN-D4": "over 800", "ωB97M(2)": "over 800", "CCSD(T)": "over 800"}}, "species": [{"species": "IrO2", "spin_in_ωB97M-V": "doublet", "spins_relaxed_in_DFT": ["doublet", "quartet", "sextet"], "in_PBE0-D3(BJ)": {"ligands": [{"ligand": "O", "count": 2, "distances_Å": {"Ir–O": [1.679]}, "summed_bond_order": 1.56, "intrinsic_charge_e": -0.59}], "centre's_charge_e": {"intrinsic": 1.18, "Bader": 1.47}, "dipole_moment_D": 0.52, "highest_filled_level_eV": -8.54, "orbital_gap_eV": 3.1, "zero_point_energy_kJ_per_mol": 13.0, "entropy_at_298_K_J_per_mol_K": 278, "atoms_Å": "Ir 0.000 0.000 0.000; O 1.085 0.710 1.066; O -1.366 -0.650 -0.729"}}, {"species": "IrO", "spin_in_ωB97M-V": "quartet", "spins_relaxed_in_DFT": ["doublet", "quartet", "sextet"], "other_low_spins'_electronic_energies_over_it_kJ_per_mol": {"broken-symmetry doublet": {"ωB97M-V": 25.0, "PBE0-D3(BJ)": 23.2, "r²SCAN-D4": 22.2, "ωB97M(2)": 13.4}}, "in_PBE0-D3(BJ)": {"ligands": [{"ligand": "O", "count": 1, "distances_Å": {"Ir–O": [1.704]}, "summed_bond_order": 1.91, "intrinsic_charge_e": -0.48}], "centre's_charge_e": {"intrinsic": 0.48, "Bader": 0.57}, "atoms_Å": "Ir 0.000 0.000 0.000; O 0.240 -0.790 1.490"}}, {"species": "O", "spin_in_ωB97M-V": "triplet", "other_low_spins'_electronic_energies_over_it_kJ_per_mol": {"broken-symmetry singlet": {"ωB97M-V": 85.8, "PBE0-D3(BJ)": 72.3, "r²SCAN-D4": 61.5, "ωB97M(2)": 87.5}}}, {"species": "Ir", "spin_in_ωB97M-V": "quartet", "spins_relaxed_in_DFT": ["doublet", "quartet"], "other_low_spins'_electronic_energies_over_it_kJ_per_mol": {"broken-symmetry doublet": {"ωB97M-V": 50.1, "PBE0-D3(BJ)": 49.2, "r²SCAN-D4": 46.2, "ωB97M(2)": 56.3}}}, {"species": "O2", "spin_in_ωB97M-V": "triplet", "in_PBE0-D3(BJ)": {"bond_lengths_Å": {"O–O": [1.19]}, "atoms_Å": "O 0.000 0.000 0.000; O -1.180 0.009 -0.171"}}], "relaxed_again_in_plane_waves": {"method": "From the same search, relaxed in rev-vdW-DF2 with the spin held, and with vibrations by finite differences. Its entropy is harmonic, at 1 bar, with softer modes raised to 50 cm⁻¹.", "species": [{"species": "IrO2", "in_rev-vdW-DF2": {"spin": "doublet", "entropy_at_298_K_J_per_mol_K": 283, "wavenumbers_cm⁻¹_(imaginary_as_negative)": "105 963 1000"}}]}, "notes_on_the_results": {"doubts": ["ωB97M-V's energy of IrO2 → Ir + O2 is 63 kJ/mol below CCSD(T)'s 546 (both electronic), so the main value is unsure.", "The barrier of IrO2 → Ir + O2 by ωB97M(2) lies 53 kJ/mol outside the other functionals' 463 to 464 (all electronic). Either side may be wrong.", "In ωB97M-V, the saddle of IrO2 → Ir + O2 is a mixture of spins (⟨S²⟩ is 1.28, against 0.75 for a pure doublet), and its energy isn't corrected for that.", "CCSD(T) is unsure for the saddle of IrO2 → Ir + O2, whose T1 diagnostic is 0.054.", "The DFT code warned of the saddle of IrO2 → Ir + O2 in r²SCAN-D4 (unstable start), so that method's value is less sure.", "The DFT code warned of the saddle of IrO2 → Ir + O2 in CCSD(T) (reference not lowest), so that method's value is less sure.", "ωB97M-V's energy of IrO2 → IrO + O is 29 kJ/mol below CCSD(T)'s 580 (both electronic), so the main value is unsure.", "The DFT code warned of IrO in CCSD(T) (reference not lowest), so that method's value is less sure.", "The DFT code warned of O2 in CCSD(T) (reference not lowest), so that method's value is less sure."]}, "run_times": ["search over shapes, conformers and spins, with the learned potential OrbMol-v2, 3 runs (2 to 3 atoms): 13 to 15 s each on 4 vCPUs (AMD EPYC).", "rev-vdW-DF2 relaxations and vibrations in plane waves, in the DFT code (3 atoms): 1,133 s on 8 vCPUs (AMD EPYC).", "single points in four functionals in plane waves, in the DFT code, 8 runs (1 to 3 atoms): 53 to 577 s each on 8 vCPUs (AMD EPYC).", "PBE0-D3(BJ) relaxations and vibrations, in the DFT code, 5 runs (1 to 3 atoms): 7 to 635 s each on 4 vCPUs (AMD EPYC).", "single points in four functionals, with PBE0's charges and bond orders, in the DFT code, 9 runs (1 to 3 atoms): 4 to 269 s each on 4 vCPUs (AMD EPYC).", "survey of the ways to fall apart, with the learned potential OrbMol-v2 (3 atoms): 12 s on 4 vCPUs (AMD EPYC).", "PBE0 single points without and with spin–orbit coupling, in the DFT code, 6 runs (1 to 3 atoms): 4 to 60 s each on 4 vCPUs (AMD EPYC).", "CCSD(T) in a triple-zeta basis, and MP2 in a quadruple-zeta one, in the DFT code, 3 runs (3 atoms): 65 to 199 s each on 8 vCPUs (AMD EPYC).", "CCSD(T) in a triple-zeta basis, and MP2 in a quadruple-zeta one, in the DFT code, 6 runs (1 to 2 atoms): 3 to 201 s each on 4 vCPUs (AMD EPYC, Intel Xeon).", "search for a saddle point, with the learned potential OrbMol-v2 (3 atoms): 27 s on 4 vCPUs (AMD EPYC).", "PBE0-D3(BJ) saddle search and vibrations, in the DFT code (3 atoms): 508 s on 4 vCPUs (AMD EPYC)."]}